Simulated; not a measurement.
{"title": "Hydrogen abstraction by a radical, on β-Si₃N₄(0001) with 6.0 NH₂ and 6.0 NH per nm²: first SiHCl₃ binds at N–H and loses Cl as HCl; and in this step the radical NH₂ takes a hydrogen from the grafted group's central atom", "sort": "hydrogen abstraction by a radical", "process": "Steps of this sort occur in a plasma's half-cycle of atomic layer deposition. These molecules and this surface are one of many combinations that were calculated for comparison, and need not be a working process.", "equation": "N–SiHCl₂* + NH₂ → N–SiCl₂* + NH₃", "notation": "A star marks what is bound to the surface. The atoms before a grafted atom count the surface's hydrogens that its ligands have taken, and it may be bonded to more.", "surface": "β-Si₃N₄(0001) with 6.0 NH₂ and 6.0 NH per nm², carrying the product of N–H* + SiHCl₃ → N–SiHCl₂* + HCl. Its Si atom is bonded to one NH of the face's own", "molecules": ["SiHCl₃, trichlorosilane (TCS)", "NH₂, amino radical"], "series": [{"series": "on several surfaces: first SiHCl₃ binds at X–H and loses Cl as HCl; and in this step the radical NH₂ takes a hydrogen from the grafted group's central atom", "what_changes": "the surface", "here": "β-Si₃N₄(0001) with 6.0 NH₂ and 6.0 NH per nm²"}, {"series": "on β-Si₃N₄(0001) with 6.0 NH₂ and 6.0 NH per nm²: first a precursor of Si binds at N–H and loses Cl as HCl; and in this step the radical NH₂ takes a hydrogen from the grafted group's central atom", "what_changes": "the rest of the precursor", "here": "SiHCl₃"}, {"series": "on β-Si₃N₄(0001) with 6.0 NH₂ and 6.0 NH per nm²: first SiHCl₃ binds at N–H and loses Cl as HCl; and in this step the radical R takes a hydrogen from the grafted group's central atom", "what_changes": "the radical R", "here": "NH₂"}], "method": {"slab": "The slab was cut from the bulk crystal, with five atomic planes. Its lowest layers are held at the bulk's places, and their cut bonds are capped with H. Its top was annealed with the learned potential PET-MAD-S 1.6, and r²SCAN+rVV10 then chose among several forms. The cell has r²SCAN+rVV10's own lattice constants. The crystal's own narrow channels run straight through the slab, to its held back. For this record DFT relaxed all but the 60 held atoms of the slab's 162 (Si₄₆N₆₉H₄₅Cl₂), in a periodic cell of 13.16 by 13.16 Å at 120° (1.50 nm²) that is 25 Å high. Any DFT that went into making the slab beforehand, as for its lattice constants, was done in our DFT code, another plane-wave PAW code.", "dft": "Plane-wave PAW DFT in VASP 6.6.1, with a cutoff of 500 eV, the Γ point alone, Gaussian smearing of 0.01 eV and a dipole correction. Each gas is one molecule in a box, at the same cutoff. The PAW datasets are VASP's Cl_h, H_GW, N_GW_new and Si, whose projectors are applied in real space on slabs. Structures were converged on r²SCAN+rVV10's own forces, to 0.03 eV/Å unless a doubt says otherwise, by our optimiser, in which a learned potential only chooses the next point. Each energy is then a single point from a fresh start, with its total moment held at a whole number. Where a closed shell on a slab had orbitals that polarise easily, or a narrow gap, a start with opposed moments was tried too, and a triplet if that won, if the gap was narrow or, in r²SCAN+rVV10, if one atom had filled and empty levels close together. A molecule with a small gap was tried at other total moments. Other methods began from r²SCAN+rVV10's moments, and on a slab kept an open shell's total. The lowest state is given, and that search can miss a lower one. The values in HSE06-D3(BJ), rev-vdW-DF2 and RPBE are such single points on r²SCAN+rVV10's structures, and not those methods' own minima or saddles. RPBE has no dispersion term, so can put a state that dispersion binds, as it does a large adsorbed molecule, far too high. Short launches in RPBE start each run, seed its spins, and print the charges of r²SCAN+rVV10's orbitals, which they then hold still. Their energies and forces, of which VASP can warn, aren't used.", "search": "The radical was set down by rule at the most open site, and the path was sought in DFT from there, with no wider search. Each saddle has a negative curvature in DFT, and was followed down on both sides. Another path, or another reaction altogether, may exist.", "clusters": "A value “on a cluster” is the slab's in HSE06-D3(BJ), plus the named method's less HSE06-D3(BJ)'s on H5Cl2N2Si, which is cut from each structure around the reacting atoms, with H on its 1 cut bonds. A gas is its own cluster. Those runs are PySCF's, all-electron and scalar-relativistic (X2C), with density fitting and no counterpoise correction. The functionals are in x2c-TZVPPall with added diffuse functions, and the VV10 and rVV10 terms are evaluated on densities that were converged without them. CCSD(T) is on restricted Hartree–Fock orbitals in x2c-TZVPPall, with a frozen core, and without the empty natural orbitals that MP2 and HSE06 hardly fill. MP2 adds those orbitals and the step to x2c-QZVPPall with diffuse functions, without extrapolating. Whatever the cluster leaves out, such as most of a molecule's binding by dispersion, stays the hybrid's. As a test of the cut, the change from r²SCAN+rVV10 to HSE06-D3(BJ) in the reaction energy differs by 0.03 eV between cluster and slab, or 3% of that value. In six other cases, ωB97M-V's values on a cluster lay a mean 0.07 eV (6%) from its values on the whole slab in our DFT code, mostly binding more, and 0.19 eV (25%) for one adsorption.", "zero_point_terms": "They are harmonic, from the vibrations of 9 atoms at and around the reacting bonds, with all the others held. Each is for r²SCAN+rVV10's own states, and needn't suit a method whose value is between others. DFT's are from central differences of 0.03 Å, which soften the turning of an X–H, so that a free H₂'s or HF's reads up to about 200i cm⁻¹. "}, "known_errors": ["This sort of step hasn't been checked against measurements. Where 17 of our saddles' energies from the gas were set against experiments, mostly for small molecules on silicon and metals, r²SCAN+rVV10 was off by 0.38 eV on average (70% of their mean size), and too low in 16. On the same structures the error was 0.30 eV (55%) in rev-vdW-DF2, 0.28 eV (51%) in RPBE. These checks, and any counts of repeated searches, are from calculations in our DFT code, another code. On our DFT code's structures for 81 cases, VASP's barriers and energies differed from that code's by a mean 0.016 eV in r²SCAN+rVV10 (1.4% of their mean size), by 0.009 eV or less in HSE06-D3(BJ) and RPBE (under 1%), and by 0.031 eV in rev-vdW-DF2 (3%). In the 38 quickest of 64 cases that were repeated whole, r²SCAN+rVV10's values differed by a median 0.013 eV (1%). But three of those searches ended with another path or site, and had values up to fourfold, or 1.5 eV, apart.", "In our DFT code, a finer k-mesh moved barriers and reaction energies by under 0.01 eV on average (under 1%), and by 0.17 eV at most.", "Energies are electronic ones, extrapolated to no smearing, with no zero-point, thermal or entropy terms and no spin–orbit coupling. They hold for this slab and coverage, and the slab's size wasn't varied for this case."], "reacting_bonds": {"site_and_mechanism": "from a SiH bonded to two Cl and one N", "bonds_to_form": ["N163–H160"], "bonds_to_break": ["Si159–H160"]}, "outcome": "One saddle was found on the path. The path's largest rise is from the path's end to the products apart.", "values": [{"quantity": "barrier", "definition": "The energy of the saddle less that of the path's start.", "eV": {"r²SCAN+rVV10": 0.08, "CCSD(T) on a cluster": 0.27, "HSE06-D3(BJ)": 0.1, "rev-vdW-DF2": -0.03, "RPBE": 0.02, "ωB97M-V on a cluster": 0.24}, "agreement": "The slab's 3 methods with dispersion lie on both sides of zero, and span 0.13 eV.", "zero_point_term_to_add_eV": {"r²SCAN+rVV10": -0.01}}, {"quantity": "saddle's energy from the gas", "definition": "The energy of the saddle less that of the reactants apart. It's negative where the saddle lies below the gas's level.", "eV": {"r²SCAN+rVV10": -0.15, "CCSD(T) on a cluster": 0.06, "HSE06-D3(BJ)": -0.13, "rev-vdW-DF2": -0.28, "RPBE": -0.01, "ωB97M-V on a cluster": 0.01}, "agreement": "The slab's 3 methods with dispersion agree on the sign, and span 0.15 eV, or 100% of r²SCAN+rVV10's value. CCSD(T) on a cluster has the opposite sign to r²SCAN+rVV10.", "zero_point_term_to_add_eV": {"r²SCAN+rVV10": 0.03}}, {"quantity": "reverse barrier", "definition": "The energy of the saddle less that of the path's end.", "eV": {"r²SCAN+rVV10": 0.92, "CCSD(T) on a cluster": 1.04, "HSE06-D3(BJ)": 1.04, "rev-vdW-DF2": 0.96, "RPBE": 1.0, "ωB97M-V on a cluster": 1.04}, "agreement": "The slab's 3 methods with dispersion span 0.12 eV, or 13% of r²SCAN+rVV10's value.", "zero_point_term_to_add_eV": {"r²SCAN+rVV10": -0.16}}, {"quantity": "largest rise", "definition": "Each method's own largest rise from one state to a later one, between the reactants and the products, among the states that it calculated. In r²SCAN+rVV10 it's from the path's end to the products apart.", "eV": {"r²SCAN+rVV10": 0.25, "CCSD(T) on a cluster": 0.27, "HSE06-D3(BJ)": 0.25, "rev-vdW-DF2": 0.24, "RPBE": 0.02, "ωB97M-V on a cluster": 0.24}, "agreement": "The slab's 3 methods with dispersion span 0.01 eV, or 4% of r²SCAN+rVV10's value.", "zero_point_term_to_add_eV": {"r²SCAN+rVV10": -0.03}}, {"quantity": "adsorption energy", "definition": "The energy of the path's start less that of the reactants apart. It's negative where the gas binds, before it reacts. That state is only where the aimed path led, and no other place was searched.", "eV": {"r²SCAN+rVV10": -0.24, "CCSD(T) on a cluster": -0.21, "HSE06-D3(BJ)": -0.23, "rev-vdW-DF2": -0.26, "RPBE": -0.02, "ωB97M-V on a cluster": -0.22}, "agreement": "The slab's 3 methods with dispersion agree on the sign, and span 0.03 eV, or 12% of r²SCAN+rVV10's value.", "zero_point_term_to_add_eV": {"r²SCAN+rVV10": 0.04}}, {"quantity": "reaction energy", "definition": "The energy of the products apart less that of the reactants apart. It's negative where the step releases energy. The surface after was relaxed from this path's end, and may not be in its lowest form.", "eV": {"r²SCAN+rVV10": -0.83, "CCSD(T) on a cluster": -0.74, "HSE06-D3(BJ)": -0.91, "rev-vdW-DF2": -1.01, "RPBE": -1.0, "ωB97M-V on a cluster": -0.78}, "agreement": "The slab's 3 methods with dispersion agree on the sign, and span 0.18 eV, or 22% of r²SCAN+rVV10's value. RPBE, without dispersion, has the same sign as r²SCAN+rVV10.", "zero_point_term_to_add_eV": {"r²SCAN+rVV10": 0.16}}, {"quantity": "reaction energy before anything leaves", "definition": "The energy of the path's end less that of the reactants apart.", "eV": {"r²SCAN+rVV10": -1.07, "CCSD(T) on a cluster": -0.98, "HSE06-D3(BJ)": -1.16, "rev-vdW-DF2": -1.24, "RPBE": -1.01, "ωB97M-V on a cluster": -1.03}, "agreement": "The slab's 3 methods with dispersion agree on the sign, and span 0.17 eV, or 16% of r²SCAN+rVV10's value. RPBE, without dispersion, has the same sign as r²SCAN+rVV10.", "zero_point_term_to_add_eV": {"r²SCAN+rVV10": 0.19}}, {"quantity": "desorption energy of what leaves", "definition": "The energy of the products apart less that of the path's end. It includes the surface's relaxation afterwards, and no barrier to it was searched for.", "eV": {"r²SCAN+rVV10": 0.25, "CCSD(T) on a cluster": 0.23, "HSE06-D3(BJ)": 0.25, "rev-vdW-DF2": 0.24, "RPBE": 0.01, "ωB97M-V on a cluster": 0.24}, "agreement": "The slab's 3 methods with dispersion agree on the sign, and span 0.01 eV, or 4% of r²SCAN+rVV10's value.", "zero_point_term_to_add_eV": {"r²SCAN+rVV10": -0.03}}], "rate_constants": {"about": "log₁₀ of rates in s⁻¹ over one saddle at one site, by harmonic transition-state theory. Each takes its method's energies, and r²SCAN+rVV10's quantum vibrations of the atoms that the zero-point terms cover, with those under 50 cm⁻¹ raised to that. The spread is that of the methods with dispersion. It isn't the whole error, since tunnelling, other paths, anharmonic motion and the other atoms' entropy are left out. None is given where a barrier is too low for the theory, or from a molecule that the method binds by under 3kT. They haven't been checked against measurements, and aren't rates of growth or etching.", "tables": [{"of": "From the gas over the saddle. It's for a free site and an ideal gas at 1 Torr, and holds while adsorbed molecules mostly desorb again. None is given where they would mostly fill the site.", "rates": [{"celsius": 100, "log10_per_second": {"r²SCAN+rVV10": 4.9, "CCSD(T) on a cluster": 1.9, "HSE06-D3(BJ)": 4.5, "rev-vdW-DF2": null, "RPBE": 2.9, "ωB97M-V on a cluster": 2.6}}, {"celsius": 200, "log10_per_second": {"r²SCAN+rVV10": 4.5, "CCSD(T) on a cluster": 2.2, "HSE06-D3(BJ)": 4.3, "rev-vdW-DF2": null, "RPBE": 3.0, "ωB97M-V on a cluster": 2.7}}, {"celsius": 300, "log10_per_second": {"r²SCAN+rVV10": 4.4, "CCSD(T) on a cluster": 2.4, "HSE06-D3(BJ)": 4.1, "rev-vdW-DF2": null, "RPBE": 3.1, "ωB97M-V on a cluster": 2.9}}, {"celsius": 400, "log10_per_second": {"r²SCAN+rVV10": 4.2, "CCSD(T) on a cluster": 2.6, "HSE06-D3(BJ)": 4.1, "rev-vdW-DF2": null, "RPBE": 3.2, "ωB97M-V on a cluster": 3.0}}]}, {"of": "From the path's start over the saddle. The molecule can desorb instead, so this doesn't rank gases by how readily they react. Another stretch of the step rises by more than this barrier, so the whole step can be slower.", "rates": [{"celsius": 100, "log10_per_second": {"r²SCAN+rVV10": 10.8, "CCSD(T) on a cluster": 8.3, "HSE06-D3(BJ)": 10.6, "rev-vdW-DF2": null, "RPBE": null, "ωB97M-V on a cluster": 8.8}}, {"celsius": 200, "log10_per_second": {"r²SCAN+rVV10": 11.0, "CCSD(T) on a cluster": 8.9, "HSE06-D3(BJ)": 10.8, "rev-vdW-DF2": null, "RPBE": null, "ωB97M-V on a cluster": 9.3}}, {"celsius": 300, "log10_per_second": {"r²SCAN+rVV10": 11.0, "CCSD(T) on a cluster": 9.4, "HSE06-D3(BJ)": 10.9, "rev-vdW-DF2": null, "RPBE": null, "ωB97M-V on a cluster": 9.7}}, {"celsius": 400, "log10_per_second": {"r²SCAN+rVV10": 11.1, "CCSD(T) on a cluster": null, "HSE06-D3(BJ)": 11.0, "rev-vdW-DF2": null, "RPBE": null, "ωB97M-V on a cluster": 10.0}}]}, {"of": "Backwards from the path's end over the saddle. The molecule can desorb instead, so this doesn't rank gases by how readily they react.", "rates": [{"celsius": 100, "log10_per_second": {"r²SCAN+rVV10": 1.3, "CCSD(T) on a cluster": -0.3, "HSE06-D3(BJ)": -0.3, "rev-vdW-DF2": 0.8, "RPBE": null, "ωB97M-V on a cluster": -0.3}, "spread_in_decades": 1.6}, {"celsius": 200, "log10_per_second": {"r²SCAN+rVV10": 3.4, "CCSD(T) on a cluster": 2.1, "HSE06-D3(BJ)": 2.2, "rev-vdW-DF2": 3.0, "RPBE": null, "ωB97M-V on a cluster": 2.1}, "spread_in_decades": 1.3}, {"celsius": 300, "log10_per_second": {"r²SCAN+rVV10": 4.8, "CCSD(T) on a cluster": 3.7, "HSE06-D3(BJ)": 3.8, "rev-vdW-DF2": 4.4, "RPBE": null, "ωB97M-V on a cluster": 3.7}, "spread_in_decades": 1.1}, {"celsius": 400, "log10_per_second": {"r²SCAN+rVV10": 5.7, "CCSD(T) on a cluster": 4.8, "HSE06-D3(BJ)": 4.9, "rev-vdW-DF2": 5.5, "RPBE": null, "ωB97M-V on a cluster": 4.8}, "spread_in_decades": 0.9}]}]}, "notes": ["A separate search over sites and conformers found no product of this equation alone that lies more than 0.05 eV below this path's.", "HSE06-D3(BJ)'s exact exchange is on VASP's coarser grid (PRECFOCK = Fast). "], "states": {"about": "All of these are r²SCAN+rVV10's, unless a key names another method. An atom's number is its place in the cell, and a bonded neighbour is any atom within about 1.3 times the sum of the covalent radii, which at a saddle can be a mere contact. Energies count from the surface before the step, with any arriving gas far away. An imaginary wavenumber is from DFT's curvature along a direction that the optimiser's model gave, so its size is roughly a lower limit. Stiff vibrations are the harmonic ones above 1300 cm⁻¹, of the atoms around the reacting bonds alone. An atom's moment is that within its Voronoi cell. A slab's gap and edges are those of the whole thin slab at its k-points, surface states and underside included, so they aren't the material's own. Where a molecule has no bound empty level, its LUMO is a state of its box. The dipole is the whole cell's, and is positive where its positive end is on top. Bader's charges are from VASP's smooth valence density, in basins that critic2 found, and in tests lay up to 0.23 e from those of our DFT code (about 6% of Si's, and 10% of H's). ", "in_order": [{"state": "the surface before the step", "is": "a minimum", "lengths_Å": {"Si159–H160": 1.47}, "stiff_vibrations_per_cm": [2256, 3192], "bonded_neighbours_Å": {"Si159": "H160 1.47, N134 1.67, Cl162 2.05, Cl161 2.07", "H160": "Si159 1.47"}, "bader_charges_e": {"Si159": 2.88, "H160": -0.64}, "gap_eV": {"r²SCAN+rVV10": 4.03, "HSE06-D3(BJ)": 4.51}, "band_edges_from_the_vacuum_eV": {"r²SCAN+rVV10": {"highest_filled": -4.84, "lowest_empty": -0.8}, "HSE06-D3(BJ)": {"highest_filled": -5.45, "lowest_empty": -0.94}}, "dipole_e_Å": 0.26}, {"state": "the arriving gas", "is": "a molecule of NH₂", "stiff_vibrations_per_cm": [1527, 3339, 3430], "bonded_neighbours_Å": {"N163": "H164 1.03, H165 1.03"}, "bader_charges_e": {"N163": -0.76}, "moments_muB": {"molecule": 1.0, "N163": 0.86}, "homo_lumo_gap_eV": {"r²SCAN+rVV10": 3.94, "HSE06-D3(BJ)": 5.16}}, {"state": "the path's start", "is": "a minimum", "energy_eV": -0.24, "lengths_Å": {"N163–H160": 2.58, "Si159–H160": 1.47}, "stiff_vibrations_per_cm": [1518, 2252, 3142, 3339, 3430], "bonded_neighbours_Å": {"Si159": "H160 1.47, N134 1.67, Cl162 2.06, Cl161 2.08", "H160": "Si159 1.47", "N163": "H165 1.03, H164 1.03"}, "bader_charges_e": {"Si159": 2.88, "H160": -0.63, "N163": -0.81, "sum over the atoms from the gas": -0.01}, "moments_muB": {"cell": 1.0, "N163": 0.83}, "gap_eV": {"r²SCAN+rVV10": 0.57, "HSE06-D3(BJ)": 1.57}, "dipole_e_Å": 0.55}, {"state": "the saddle", "is": "a saddle", "energy_eV": -0.15, "lengths_Å": {"N163–H160": 1.59, "Si159–H160": 1.56}, "angles_deg": {"Si159–H160–N163": 156}, "imaginary_wavenumber_per_cm": 427, "stiff_vibrations_per_cm": [1358, 1522, 3097, 3361, 3450], "bonded_neighbours_Å": {"Si159": "H160 1.56, N134 1.67, Cl162 2.06, Cl161 2.07", "H160": "Si159 1.56", "N163": "H164 1.03, H165 1.03"}, "bader_charges_e": {"Si159": 2.77, "H160": -0.43, "N163": -0.92}, "moments_muB": {"cell": 1.0, "N163": 0.63}, "gap_eV": {"r²SCAN+rVV10": 1.08, "HSE06-D3(BJ)": 1.97}, "dipole_e_Å": 0.46}, {"state": "the path's end", "is": "a minimum", "energy_eV": -1.07, "lengths_Å": {"N163–H160": 1.02, "Si159–H160": 3.3}, "stiff_vibrations_per_cm": [1647, 1657, 3024, 3439, 3556, 3563], "bonded_neighbours_Å": {"Si159": "N134 1.67, Cl162 2.08, Cl161 2.09", "H160": "N163 1.02", "N163": "H164 1.01, H165 1.01, H160 1.02"}, "bader_charges_e": {"Si159": 2.19, "H160": 0.42, "N163": -1.25}, "moments_muB": {"cell": 1.0, "Si159": 0.61}, "gap_eV": {"r²SCAN+rVV10": 1.77, "HSE06-D3(BJ)": 2.48}, "dipole_e_Å": 0.49}, {"state": "the surface after the step", "is": "a minimum", "stiff_vibrations_per_cm": [3134], "bonded_neighbours_Å": {"Si159": "N134 1.68, Cl162 2.07, Cl161 2.08"}, "bader_charges_e": {"Si159": 2.19}, "moments_muB": {"cell": 1.0, "Si159": 0.61, "Cl161": 0.11}, "gap_eV": {"r²SCAN+rVV10": 1.85, "HSE06-D3(BJ)": 2.57}, "band_edges_from_the_vacuum_eV": {"r²SCAN+rVV10": {"highest_filled": -4.91, "lowest_empty": -3.06}, "HSE06-D3(BJ)": {"highest_filled": -5.52, "lowest_empty": -2.96}}, "dipole_e_Å": 0.2}, {"state": "the leaving gas", "is": "a molecule of NH₃", "lengths_Å": {"N163–H160": 1.01}, "stiff_vibrations_per_cm": [1662, 1665, 3448, 3571, 3572], "bonded_neighbours_Å": {"H160": "N163 1.01", "N163": "H164 1.01, H165 1.01, H160 1.01"}, "bader_charges_e": {"H160": 0.41, "N163": -1.22}, "homo_lumo_gap_eV": {"r²SCAN+rVV10": 6.21, "HSE06-D3(BJ)": 6.75}}]}, "structures": {"about": "Positions in Å of the reacting groups and the atoms that hold them, with the vacuum along +z. The slab is periodic in its plane, so two bonded atoms may be printed a cell apart. The minima and saddles are r²SCAN+rVV10's.", "the path's start": "N134 1.99 8.88 14.38; Si159 2.17 9.25 16.00; H160 3.07 10.38 16.27; Cl161 0.39 9.75 16.95; Cl162 2.90 7.60 16.97; N163 2.31 12.71 17.08; H164 1.67 12.06 17.56; H165 2.93 13.04 17.83", "the saddle": "N134 1.99 8.88 14.38; Si159 2.06 9.27 16.00; H160 2.76 10.61 16.36; Cl161 0.21 9.54 16.90; Cl162 2.99 7.75 17.02; N163 3.03 11.93 17.21; H164 2.17 11.85 17.77; H165 3.75 11.51 17.81", "the path's end": "N134 1.95 8.85 14.37; Si159 2.17 9.17 16.00; H160 3.82 11.43 17.75; Cl161 0.51 10.12 16.87; Cl162 2.40 7.36 16.99; N163 3.28 12.22 17.41; H164 2.32 12.05 17.71; H165 3.61 13.04 17.90"}, "run_times": ["search for the lowest product with the learned potential PET-MAD and D3(BJ), 2 runs (164 to 165 atoms): 289 to 613 s each on 16 vCPUs (AMD EPYC, Intel Xeon).", "first guesses at the step's saddles with the learned potential PET-MAD and D3(BJ) (164 atoms): 1,005 s on 16 vCPUs (AMD EPYC).", "relaxations with a learned potential, and not DFT (162 atoms): 35 s on one shared H100.", "checks of the proposed structures with the learned potential PET-MAD and D3(BJ) (164 atoms): 53 s on 8 vCPUs (AMD EPYC).", "single points of a molecule or a capped cluster in HSE06-D3(BJ), ωB97M-V, r²SCAN+rVV10, in a triple-zeta basis, in PySCF, 7 runs (3 to 10 atoms): 11 to 132 s each on 8 vCPUs (AMD EPYC, Intel Xeon).", "CCSD(T) of a molecule or a capped cluster in a triple-zeta basis, with MP2 in a quadruple-zeta one, in PySCF, 3 runs (3 to 7 atoms): 9 to 29 s each on 8 vCPUs (AMD EPYC, Intel Xeon).", "CCSD(T) of a molecule or a capped cluster in a triple-zeta basis, with MP2 in a quadruple-zeta one, in PySCF, 4 runs (6 to 10 atoms): 83 to 287 s each on 16 vCPUs (AMD EPYC)."]}